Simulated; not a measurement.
{"formula": "CeAg2UO2Se2", "space_group": "P4mm", "property": "Bader charges", "method": {"name": "r²SCAN, with Bader's analysis of the density", "program": "our DFT code", "known_error": "In our tests on over 100 crystals, our DFT code's and VASP's mean charges of an element differed by 0.01 e in the median, and by about 0.3 e at most, in perchlorates, where our DFT code's match a calculation with all the electrons."}, "notes": ["A Bader charge is not an oxidation state: in a salt it's usually smaller, and in an alloy it also counts how the atoms share the space.", "Our own script averages the atoms' charges, and gives any maximum of the density on a bond between two like atoms of a non-metal or metalloid to those atoms.", "Electrons between the atoms, as in an electride, count as an atom's unless the density has a maximum there.", "The values leave out spin–orbit coupling.", "The remaining notes are on the crystal's structure and ground state.", "r²SCAN leaves the 4f electron of trivalent Ce at the Fermi level, which can make an insulator a metal. A partly filled 4f shell has several states in r²SCAN, and a calculation can end in one that is up to 0.1 eV per atom above the lowest.", "A partly filled 5f shell has several states in r²SCAN, and a calculation can end in one that is up to 0.1 eV per atom above the lowest, with another gap and another ranking of the magnetic orders.", "The ground state's moments on uranium are the spins alone, without the orbital moments that spin–orbit coupling brings. The real moments on uranium, and their order, may be quite different, or they may vanish.", "r²SCAN puts the filled 5f levels of uranium too high and the empty ones too low, which can close a gap, and then makes its magnetic order unreliable.", "r²SCAN can give a metal moments that are too large, or that the real one lacks, and can choose the wrong order."], "caution": "The crystal's structure or ground state is in some doubt; see the notes after the results.", "structure": {"cell": {"a": 4.041, "c": 9.454}, "sites": [["Ag", "2c", 0.5, 0, 0], ["Ce", "1a", 0, 0, 0.3719], ["U", "1b", 0.5, 0.5, 0.6323], ["O", "2c", 0.5, 0, 0.5067], ["Se", "1a", 0, 0, 0.797], ["Se", "1b", 0.5, 0.5, 0.2071]], "relaxed_in": "r²SCAN", "starting_structure": "a calculated one from the Open Quantum Materials Database"}, "values": {"mean_charges_e": {"Ag": 0.23, "Ce": 2.0, "U": 2.15, "O": -1.34, "Se": -0.97}, "mean_basin_volumes_Å3": {"Ag": 18.8, "Ce": 18.9, "U": 19.9, "O": 12.4, "Se": 26.6}}, "ground_state": {"method": "r²SCAN", "program": "our DFT code", "energy_above_hull_meV_per_atom": 114, "magnetic_order": "ferromagnetic", "kind_of_order_is_decided_in_this_method": false}, "notes_on_the_results": {"notes": ["The remaining notes are on the crystal's structure and ground state.", "The magnetic order is undecided, since an order that lay near or below parallel spins in rougher runs has no final run on this structure.", "A distortion to a lower symmetry strains the crystal by up to 0.3% and shifts atoms by up to 0.02 Å, which is averaged out in the structure that is given.", "Spin–orbit coupling takes the ground state's density of states at the Fermi level from 0.24 to 0.13 per eV per atom."]}, "run_times": {"this_property": ["Our DFT code, r²SCAN single point with Bader charges (16 atoms, 288 k-points, spin-polarised): 19 min on 16 vCPUs (Intel Xeon)."]}}